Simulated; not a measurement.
{"formula": "PaRuIn", "space_group": "C2/m", "property": "Mössbauer parameters", "of": {"nucleus": "99Ru"}, "method": {"name": "r²SCAN", "program": "our DFT code", "known_error": "In our tests its isomer shifts missed 11 measured ones by 0.06 mm/s on average, of a range of 1.9."}, "notes": ["The parameters are for atoms at rest. Velocities are for the γ ray of 89.4 keV. The coupling is eQVzz, for the excited level's tabulated quadrupole moment Q of +231 mb (Stone, IAEA, INDC(NDS)-0833, 2021).", "The isomer shift is against Ru metal, from the density at the nucleus by a straight line that is fitted to the measured shifts of 11 sites. Four of those are complex ions, which we calculated in salts of our own choice. We haven't compared this nucleus's calculated couplings with measured ones.", "Spin–orbit coupling is left out, which can move the gradients at and beside Pa and In. In our tests it moved some heavy elements' by next to nothing, and Bi's in Bi₂Se₃ by over half.", "The remaining notes are on the crystal's structure and ground state.", "Few compounds of Pa have been made, so a missing competing phase is likelier than usual.", "DFT can miss strong correlation in the 5f bands of protactinium, so the real states at the Fermi level may be quite different."], "structure": {"cell": {"a": 11.416, "b": 4.808, "c": 4.993, "beta": 104.94}, "sites": [["Pa", "4i", 0.1389, 0, 0.3115], ["Ru", "4i", 0.1929, 0, 0.7859], ["In", "4i", 0.4223, 0, 0.1951]], "relaxed_in": "r²SCAN", "starting_structure": "a calculated one from the Open Quantum Materials Database"}, "values": {"sites": {"Ru": {"isomer_shift_mm_per_s": -0.27, "quadrupole_coupling_mm_per_s": 2.07, "Vzz_1e21_V_per_m2": 26.8, "asymmetry": 0.04, "Vzz_axis": "towards a neighbouring Pa"}}}, "ground_state": {"method": "r²SCAN", "program": "our DFT code", "energy_above_hull_meV_per_atom": 0, "magnetic_order": "none"}, "repeats": [{"of": "a Mössbauer calculation", "report": ["Mössbauer parameters of ⁹⁹Ru, by VASP in r²SCAN, for the crystal at rest and without moments. Every atom is held where it was in our DFT code's calculation of the quadrupole splitting.", "Ru: quadrupole coupling eQVzz +2.06 mm/s, from Vzz = +26.6 towards a neighbouring Pa and η = 0.05.", "Vzz is in 10²¹ V/m², and the coupling is for Q = +231 mb, which is the excited level's.", "Spin–orbit coupling is left out, which can move the gradients at and beside Pa and In.", "The isomer shift couldn't be repeated. Our PAW files for ABINIT, which repeats isomer shifts, lack Pa.", "The number of sites follows from the structure, which the repeat holds, so it isn't checked."]}], "notes_on_the_results": {"notes": ["By Löwdin's projections, Ru's d orbitals hold 7.30 electrons, and dxy + dx²−y² − (dxz + dyz)/2 − dz² is +0.20, with z along the axis of Vzz. These counts move charge from anions to cations, so they compare only between sites with like neighbours, and to about 0.03 electron. A positive imbalance makes Vzz more positive, but uneven p orbitals, which aren't counted, often outweigh it."]}, "run_times": {"this_property": ["Our DFT code, r²SCAN single point with electric field gradients, 2 runs (6 atoms): 75 s (1,620 k-points) and 1.7 min (3,024 k-points) on 16 vCPUs (Intel Xeon).", "Our DFT code, r²SCAN single point (6 atoms, 720 k-points): 99 s on 4 vCPUs (Intel Xeon).", "Together these used 53 vCPU-minutes."]}}